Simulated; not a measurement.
{"material": "amorphous Nb₀.₉Zr₀.₁O₂.₄₅ on GaN", "family": "amorphous insulators on GaN and silicon carbide", "design": {"channel": "GaN", "host": "Nb", "guest": "Zr", "share": 0.1, "nitrogen": 0}, "what": "one periodic stack of amorphous Nb₀.₉Zr₀.₁O₂.₄₅ and GaN(0001), with two interfaces", "formula": "Ga120Nb28Zr3H18N120O85", "method": "Quenched from the melt with the learned potential PET-MAD, and partly relaxed in r²SCAN with the channel's inner planes held. The barriers use this stack's line-up, HSE06 edges for the channel, and dielectric-dependent PBE0 edges for the vibrating glass. The channel is two mirrored halves, whose backs are capped with hydrogen and face each other across a gap.", "check_against_measurements": {"summary": "Barriers for holes were compared with 18 photoemission values from three groups, mostly of simple oxides on GaN. A change of insulator within one group's values was 0.63 eV off, against 1.03 eV for predicting no change, but among the metal oxides alone it was hardly better than predicting no change. Barriers for electrons failed the same check (1.6 eV off, no better than no change), and oxynitrides, the interface's own dipole and the other properties are unchecked.", "properties": {"barrier for holes": {"bar": "missed, with an error in a change of 0.63 eV, where 0.5 was allowed and predicting no change gives 1.03", "least_change_taken_as_resolved": "0.65 eV"}}, "failed": {"barrier for electrons": "an error in a change of 1.63 eV, against a bar of 0.50 and 1.60 for predicting no change"}}, "known_limit": "Against 12 measured cases on GaN and SiC, ten of this method's conduction edges were within about 0.8 eV, as often high as low. MgO's was about 3 eV too low, and that of an oxide of Al and Ti 1.5 eV too high. So a change in the barrier for electrons between insulators was no better than predicting none.", "caveats": ["By our own rule, a cell is partly crystallised if its cations' strongest Bragg peak is over half a perfect crystal's. Glassy ones have 0.15 to 0.4 of it, and some lie between.", "The hybrid's gaps of these glasses can miss those of real films by about 2 eV either way. Silica's is 9.9 eV against a measured 8.9 (Afanas'ev and Stesmans, 2000), and MgO's barriers on GaN are 2.3 eV for holes and 0.1 for electrons, against a measured 1.2 and 2.8 (Supardan and colleagues, 2019)."], "quench_ps": 13.8, "partly_crystallised": false, "strongest_bragg_peak_of_the_cations": 0.251, "barriers_ev": {"electrons": 0.871, "holes": 1.357}, "r2scan_gap_at_one_k_point_ev": 2.241, "largest_force_left_ev_angstrom": 0.109, "structure_from_learned_potential": {"lattice_angstrom": [[9.567, 5.524, 0.0], [-9.567, 5.524, 0.0], [0.0, 0.0, 52.16]], "sites_fractional": [["Ga", 0.0008, 0.5034, 0.5366], ["Ga", 0.1646, 0.8356, 0.5382], ["Ga", 0.9971, 0.9975, 0.5371], ["Ga", 0.1684, 0.3319, 0.5366], ["Ga", 0.3319, 0.6681, 0.5372], ["Ga", 0.3295, 0.1676, 0.5377], ["Ga", 0.5034, 0.5028, 0.5397], ["Ga", 0.6685, 0.8353, 0.5363], ["Ga", 0.4991, 0.0029, 0.5359], ["Ga", 0.6686, 0.3381, 0.5365], ["Ga", 0.8345, 0.6675, 0.5386], ["Ga", 0.836, 0.1715, 0.5381], ["N", 0.1683, 0.671, 0.5254], ["N", 0.3324, 0.0018, 0.5255], ["N", 0.1632, 0.163, 0.5246], ["N", 0.3367, 0.5027, 0.5265], ["N", 0.5001, 0.8359, 0.5251], ["N", 0.4986, 0.3359, 0.5258], ["N", 0.6677, 0.6675, 0.5261], ["N", 0.833, 0.0039, 0.5256], ["N", 0.6681, 0.169, 0.5255], ["N", 0.8334, 0.5021, 0.5247], ["N", 0.9977, 0.8317, 0.5249], ["N", 0.0034, 0.3366, 0.5256], ["Ga", 0.167, 0.6678, 0.4881], ["Ga", 0.3325, 0.0, 0.4881], ["Ga", 0.1662, 0.1656, 0.4877], ["Ga", 0.3346, 0.5006, 0.4885], ["Ga", 0.4999, 0.8336, 0.4878], ["Ga", 0.4996, 0.3339, 0.4884], ["Ga", 0.667, 0.666, 0.4884], ["Ga", 0.8337, 0.0009, 0.4881], ["Ga", 0.6673, 0.1672, 0.488], ["Ga", 0.8334, 0.5008, 0.4878], ["Ga", 0.9995, 0.8326, 0.488], ["Ga", 0.0005, 0.3338, 0.4881], ["N", 0.0, 0.5, 0.4759], ["N", 0.1667, 0.8333, 0.4759], ["N", 0.0, 0.0, 0.4759], ["N", 0.1667, 0.3333, 0.4759], ["N", 0.3333, 0.6667, 0.4759], ["N", 0.3333, 0.1667, 0.4759], ["N", 0.5, 0.5, 0.4759], ["N", 0.6667, 0.8333, 0.4759], ["N", 0.5, 0.0, 0.4759], ["N", 0.6667, 0.3333, 0.4759], ["N", 0.8333, 0.6667, 0.4759], ["N", 0.8333, 0.1667, 0.4759], ["Ga", 0.0, 0.5, 0.4383], ["Ga", 0.1667, 0.8333, 0.4383], ["Ga", 0.0, 0.0, 0.4383], ["Ga", 0.1667, 0.3333, 0.4383], ["Ga", 0.3333, 0.6667, 0.4383], ["Ga", 0.3333, 0.1667, 0.4383], ["Ga", 0.5, 0.5, 0.4383], ["Ga", 0.6667, 0.8333, 0.4383], ["Ga", 0.5, 0.0, 0.4383], ["Ga", 0.6667, 0.3333, 0.4383], ["Ga", 0.8333, 0.6667, 0.4383], ["Ga", 0.8333, 0.1667, 0.4383], ["N", 0.1667, 0.6667, 0.4261], ["N", 0.3333, 1.0, 0.4261], ["N", 0.1667, 0.1667, 0.4261], ["N", 0.3333, 0.5, 0.4261], ["N", 0.5, 0.8333, 0.4261], ["N", 0.5, 0.3333, 0.4261], ["N", 0.6667, 0.6667, 0.4261], ["N", 0.8333, 1.0, 0.4261], ["N", 0.6667, 0.1667, 0.4261], ["N", 0.8333, 0.5, 0.4261], ["N", 0.0, 0.8333, 0.4261], ["N", 1.0, 0.3333, 0.4261], ["Ga", 0.1667, 0.6667, 0.3885], ["Ga", 0.3333, 1.0, 0.3885], ["Ga", 0.1667, 0.1667, 0.3885], ["Ga", 0.3333, 0.5, 0.3885], ["Ga", 0.5, 0.8333, 0.3885], ["Ga", 0.5, 0.3333, 0.3885], ["Ga", 0.6667, 0.6667, 0.3885], ["Ga", 0.8333, 1.0, 0.3885], ["Ga", 0.6667, 0.1667, 0.3885], ["Ga", 0.8333, 0.5, 0.3885], ["Ga", 0.0, 0.8333, 0.3885], ["Ga", 1.0, 0.3333, 0.3885], ["N", 0.0, 0.5, 0.3763], ["N", 0.1667, 0.8333, 0.3763], ["N", 0.0, 0.0, 0.3763], ["N", 0.1667, 0.3333, 0.3763], ["N", 0.3333, 0.6667, 0.3763], ["N", 0.3333, 0.1667, 0.3763], ["N", 0.5, 0.5, 0.3763], ["N", 0.6667, 0.8333, 0.3763], ["N", 0.5, 0.0, 0.3763], ["N", 0.6667, 0.3333, 0.3763], ["N", 0.8333, 0.6667, 0.3763], ["N", 0.8333, 0.1667, 0.3763], ["Ga", 0.0, 0.5, 0.3387], ["Ga", 0.1667, 0.8333, 0.3387], ["Ga", 0.0, 0.0, 0.3387], ["Ga", 0.1667, 0.3333, 0.3387], ["Ga", 0.3333, 0.6667, 0.3387], ["Ga", 0.3333, 0.1667, 0.3387], ["Ga", 0.5, 0.5, 0.3387], ["Ga", 0.6667, 0.8333, 0.3387], ["Ga", 0.5, 0.0, 0.3387], ["Ga", 0.6667, 0.3333, 0.3387], ["Ga", 0.8333, 0.6667, 0.3387], ["Ga", 0.8333, 0.1667, 0.3387], ["N", 0.1667, 0.6667, 0.3265], ["N", 0.3333, 1.0, 0.3265], ["N", 0.1667, 0.1667, 0.3265], ["N", 0.3333, 0.5, 0.3265], ["N", 0.5, 0.8333, 0.3265], ["N", 0.5, 0.3333, 0.3265], ["N", 0.6667, 0.6667, 0.3265], ["N", 0.8333, 1.0, 0.3265], ["N", 0.6667, 0.1667, 0.3265], ["N", 0.8333, 0.5, 0.3265], ["N", 0.0, 0.8333, 0.3265], ["N", 1.0, 0.3333, 0.3265], ["H", 0.3333, 1.0, 0.3069], ["H", 0.1667, 0.1667, 0.3069], ["H", 0.3333, 0.5, 0.3069], ["H", 0.5, 0.8333, 0.3069], ["H", 0.6667, 0.6667, 0.3069], ["H", 0.6667, 0.1667, 0.3069], ["H", 0.8333, 0.5, 0.3069], ["H", 0.0, 0.8333, 0.3069], ["H", 1.0, 0.3333, 0.3069], ["Ga", 0.997, 0.4999, 0.9994], ["Ga", 0.1639, 0.8325, 0.0002], ["Ga", 0.0005, 0.0037, 0.9991], ["Ga", 0.1656, 0.3361, 0.0019], ["Ga", 0.3335, 0.6668, 0.9998], ["Ga", 0.335, 0.1669, 0.0006], ["Ga", 0.4956, 0.4985, 0.9997], ["Ga", 0.6625, 0.8348, 0.9994], ["Ga", 0.4979, 0.9989, 0.001], ["Ga", 0.6622, 0.3333, 0.0001], ["Ga", 0.8266, 0.6649, 0.9991], ["Ga", 0.8327, 0.1667, 0.0008], ["N", 0.1645, 0.6659, 0.0115], ["N", 0.3304, 0.9975, 0.0132], ["N", 0.1673, 0.1677, 0.0122], ["N", 0.3321, 0.5006, 0.0131], ["N", 0.4972, 0.8333, 0.013], ["N", 0.4978, 0.3343, 0.013], ["N", 0.6623, 0.6678, 0.0118], ["N", 0.8327, 0.9992, 0.0121], ["N", 0.6656, 0.1676, 0.0117], ["N", 0.8309, 0.5008, 0.0119], ["N", 0.9953, 0.8331, 0.0107], ["N", 0.9976, 0.3354, 0.0129], ["Ga", 0.1667, 0.6664, 0.0493], ["Ga", 0.3331, 0.9995, 0.05], ["Ga", 0.167, 0.1665, 0.0497], ["Ga", 0.3339, 0.5005, 0.05], ["Ga", 0.4997, 0.833, 0.0499], ["Ga", 0.4997, 0.3337, 0.0499], ["Ga", 0.6659, 0.6669, 0.0493], ["Ga", 0.8332, 0.9994, 0.0495], ["Ga", 0.6665, 0.167, 0.0496], ["Ga", 0.8332, 0.5003, 0.0494], ["Ga", 0.9991, 0.8333, 0.0491], ["Ga", 0.9997, 0.3341, 0.05], ["N", 0.0, 0.5, 0.0621], ["N", 0.1667, 0.8333, 0.0621], ["N", 0.0, 0.0, 0.0621], ["N", 0.1667, 0.3333, 0.0621], ["N", 0.3333, 0.6667, 0.0621], ["N", 0.3333, 0.1667, 0.0621], ["N", 0.5, 0.5, 0.0621], ["N", 0.6667, 0.8333, 0.0621], ["N", 0.5, 0.0, 0.0621], ["N", 0.6667, 0.3333, 0.0621], ["N", 0.8333, 0.6667, 0.0621], ["N", 0.8333, 0.1667, 0.0621], ["Ga", 0.0, 0.5, 0.0996], ["Ga", 0.1667, 0.8333, 0.0996], ["Ga", 0.0, 0.0, 0.0996], ["Ga", 0.1667, 0.3333, 0.0996], ["Ga", 0.3333, 0.6667, 0.0996], ["Ga", 0.3333, 0.1667, 0.0996], ["Ga", 0.5, 0.5, 0.0996], ["Ga", 0.6667, 0.8333, 0.0996], ["Ga", 0.5, 0.0, 0.0996], ["Ga", 0.6667, 0.3333, 0.0996], ["Ga", 0.8333, 0.6667, 0.0996], ["Ga", 0.8333, 0.1667, 0.0996], ["N", 0.1667, 0.6667, 0.1119], ["N", 0.3333, 1.0, 0.1119], ["N", 0.1667, 0.1667, 0.1119], ["N", 0.3333, 0.5, 0.1119], ["N", 0.5, 0.8333, 0.1119], ["N", 0.5, 0.3333, 0.1119], ["N", 0.6667, 0.6667, 0.1119], ["N", 0.8333, 1.0, 0.1119], ["N", 0.6667, 0.1667, 0.1119], ["N", 0.8333, 0.5, 0.1119], ["N", 0.0, 0.8333, 0.1119], ["N", 1.0, 0.3333, 0.1119], ["Ga", 0.1667, 0.6667, 0.1494], ["Ga", 0.3333, 1.0, 0.1494], ["Ga", 0.1667, 0.1667, 0.1494], ["Ga", 0.3333, 0.5, 0.1494], ["Ga", 0.5, 0.8333, 0.1494], ["Ga", 0.5, 0.3333, 0.1494], ["Ga", 0.6667, 0.6667, 0.1494], ["Ga", 0.8333, 1.0, 0.1494], ["Ga", 0.6667, 0.1667, 0.1494], ["Ga", 0.8333, 0.5, 0.1494], ["Ga", 0.0, 0.8333, 0.1494], ["Ga", 1.0, 0.3333, 0.1494], ["N", 0.0, 0.5, 0.1616], ["N", 0.1667, 0.8333, 0.1616], ["N", 0.0, 0.0, 0.1616], ["N", 0.1667, 0.3333, 0.1616], ["N", 0.3333, 0.6667, 0.1616], ["N", 0.3333, 0.1667, 0.1616], ["N", 0.5, 0.5, 0.1616], ["N", 0.6667, 0.8333, 0.1616], ["N", 0.5, 0.0, 0.1616], ["N", 0.6667, 0.3333, 0.1616], ["N", 0.8333, 0.6667, 0.1616], ["N", 0.8333, 0.1667, 0.1616], ["Ga", 0.0, 0.5, 0.1992], ["Ga", 0.1667, 0.8333, 0.1992], ["Ga", 0.0, 0.0, 0.1992], ["Ga", 0.1667, 0.3333, 0.1992], ["Ga", 0.3333, 0.6667, 0.1992], ["Ga", 0.3333, 0.1667, 0.1992], ["Ga", 0.5, 0.5, 0.1992], ["Ga", 0.6667, 0.8333, 0.1992], ["Ga", 0.5, 0.0, 0.1992], ["Ga", 0.6667, 0.3333, 0.1992], ["Ga", 0.8333, 0.6667, 0.1992], ["Ga", 0.8333, 0.1667, 0.1992], ["N", 0.1667, 0.6667, 0.2114], ["N", 0.3333, 1.0, 0.2114], ["N", 0.1667, 0.1667, 0.2114], ["N", 0.3333, 0.5, 0.2114], ["N", 0.5, 0.8333, 0.2114], ["N", 0.5, 0.3333, 0.2114], ["N", 0.6667, 0.6667, 0.2114], ["N", 0.8333, 1.0, 0.2114], ["N", 0.6667, 0.1667, 0.2114], ["N", 0.8333, 0.5, 0.2114], ["N", 0.0, 0.8333, 0.2114], ["N", 1.0, 0.3333, 0.2114], ["H", 0.3333, 1.0, 0.231], ["H", 0.1667, 0.1667, 0.231], ["H", 0.3333, 0.5, 0.231], ["H", 0.5, 0.8333, 0.231], ["H", 0.6667, 0.6667, 0.231], ["H", 0.6667, 0.1667, 0.231], ["H", 0.8333, 0.5, 0.231], ["H", 0.0, 0.8333, 0.231], ["H", 1.0, 0.3333, 0.231], ["Nb", 0.5602, 0.3893, 0.795], ["O", 0.0506, 0.2213, 0.6122], ["O", 0.4735, 0.9798, 0.8475], ["O", 0.339, 0.1742, 0.5728], ["Nb", 0.3184, 0.9851, 0.9468], ["O", 0.4353, 0.4439, 0.8184], ["O", 0.8704, 0.8485, 0.6211], ["Nb", 0.667, 0.4893, 0.9444], ["Nb", 0.5028, 0.8405, 0.5876], ["O", 0.6898, 0.1329, 0.8193], ["O", 0.1621, 0.3494, 0.9661], ["O", 0.6719, 0.3409, 0.5719], ["O", 0.9006, 0.3928, 0.6145], ["O", 0.853, 0.4448, 0.6734], ["O", 0.9998, 0.5086, 0.8463], ["O", 0.1966, 0.1493, 0.869], ["Zr", 0.5244, 0.1895, 0.5918], ["O", 0.5743, 0.2561, 0.6627], ["O", 0.4597, 0.2312, 0.8628], ["O", 0.8075, 0.0278, 0.8585], ["O", 0.0341, 0.6415, 0.9046], ["O", 0.8526, 0.1969, 0.5732], ["O", 0.3376, 0.426, 0.6149], ["O", 0.5107, 0.8068, 0.6212], ["O", 0.6504, 0.1812, 0.6174], ["O", 0.4765, 0.6936, 0.9227], ["Nb", 0.3326, 0.2679, 0.8416], ["O", 0.2775, 0.0671, 0.9176], ["Nb", 0.8797, 0.5482, 0.8312], ["O", 0.6869, 0.5921, 0.8075], ["O", 0.7562, 0.0091, 0.6129], ["O", 0.4774, 0.3903, 0.7677], ["O", 0.2063, 0.2791, 0.9227], ["Nb", 0.8782, 0.2079, 0.6081], ["Nb", 0.7141, 0.8465, 0.6323], ["O", 0.5265, 0.7967, 0.8779], ["Nb", 0.8675, 0.1122, 0.6758], ["O", 0.2208, 0.8273, 0.8638], ["Nb", 0.5304, 0.4843, 0.6104], ["O", 0.5404, 0.5009, 0.9157], ["O", 0.6417, 0.3442, 0.9653], ["Nb", 0.5919, 0.6679, 0.8963], ["O", 0.4969, 0.0042, 0.5734], ["Nb", 0.9348, 0.4142, 0.703], ["O", 0.4521, 0.2221, 0.8155], ["O", 0.9627, 0.0851, 0.9127], ["O", 0.4847, 0.986, 0.9653], ["Nb", 0.5365, 0.8766, 0.9393], ["O", 0.1658, 0.5146, 0.9255], ["O", 0.7, 0.2029, 0.8735], ["Nb", 0.8871, 0.4369, 0.7716], ["Nb", 0.2339, 0.2416, 0.5997], ["Nb", 0.0883, 0.2591, 0.7965], ["O", 0.1446, 0.4175, 0.8194], ["Nb", 0.5656, 0.6385, 0.8267], ["O", 0.3791, 0.8871, 0.9238], ["Nb", 0.0525, 0.7652, 0.8796], ["O", 0.9146, 0.0822, 0.8025], ["O", 0.9981, 0.5267, 0.571], ["O", 0.0239, 0.0513, 0.9639], ["O", 0.7857, 0.6424, 0.9641], ["O", 0.9103, 0.6981, 0.853], ["Nb", 0.5798, 0.1783, 0.8473], ["O", 0.9514, 0.3232, 0.7803], ["Nb", 0.7633, 0.0185, 0.8244], ["Nb", 0.3847, 0.7842, 0.8586], ["O", 0.1961, 0.3071, 0.5703], ["Nb", 0.1527, 0.1135, 0.9026], ["O", 0.6453, 0.8311, 0.5717], ["O", 0.3478, 0.695, 0.5727], ["O", 0.7911, 0.4752, 0.9229], ["O", 0.1863, 0.1868, 0.8186], ["O", 0.8365, 0.2122, 0.6501], ["O", 0.4811, 0.4826, 0.9642], ["O", 0.0093, 0.2913, 0.8721], ["O", 0.7419, 0.9152, 0.666], ["O", 0.1714, 0.2844, 0.7679], ["O", 0.6597, 0.829, 0.8143], ["O", 0.3521, 0.6572, 0.9652], ["O", 0.6472, 0.8624, 0.9651], ["O", 0.9506, 0.5822, 0.7964], ["O", 0.918, 0.4852, 0.7365], ["O", 0.5328, 0.516, 0.5757], ["O", 0.1491, 0.8597, 0.5726], ["Zr", 0.8254, 0.1397, 0.8922], ["O", 0.6053, 0.6425, 0.6313], ["Nb", 0.7261, 0.3305, 0.6456], ["O", 0.6705, 0.003, 0.9172], ["O", 0.0322, 0.1413, 0.6716], ["Nb", 0.988, 0.4864, 0.9291], ["O", 0.2389, 0.6092, 0.8734], ["O", 0.6996, 0.3497, 0.7776], ["O", 0.9733, 0.9675, 0.5718], ["O", 0.1071, 0.4868, 0.6959], ["O", 0.6127, 0.6248, 0.8593], ["Nb", 0.0123, 0.1903, 0.9466], ["Nb", 0.0313, 0.8817, 0.5958], ["O", 0.9838, 0.5054, 0.964], ["O", 0.1705, 0.8458, 0.9643], ["O", 0.3039, 0.4069, 0.8593], ["Nb", 0.8902, 0.5454, 0.596], ["O", 0.4362, 0.277, 0.6141], ["O", 0.4073, 0.687, 0.8313], ["O", 0.3536, 0.1414, 0.9665], ["O", 0.16, 0.047, 0.612], ["O", 0.0072, 0.7027, 0.6136], ["O", 0.9109, 0.2927, 0.9208], ["O", 0.8581, 0.2143, 0.7049], ["O", 0.0417, 0.9067, 0.8949], ["Nb", 0.1499, 0.4395, 0.8556], ["O", 0.7043, 0.4611, 0.6203], ["Zr", 0.3341, 0.5035, 0.9424], ["O", 0.8678, 0.1784, 0.9661], ["O", 0.7612, 0.7753, 0.9049], ["O", 0.7117, 0.3849, 0.8332], ["O", 0.8431, 0.6606, 0.574]]}, "structure_after_r2scan": {"lattice_angstrom": [[9.567, 5.524, 0.0], [-9.567, 5.524, 0.0], [0.0, 0.0, 52.16]], "sites_fractional": [["Ga", 0.0015, 0.5016, 0.5365], ["Ga", 0.1651, 0.834, 0.5383], ["Ga", 0.9973, 0.9956, 0.5373], ["Ga", 0.1689, 0.3297, 0.5373], ["Ga", 0.3324, 0.6668, 0.5375], ["Ga", 0.33, 0.1656, 0.5379], ["Ga", 0.5033, 0.5006, 0.5403], ["Ga", 0.6686, 0.8335, 0.5366], ["Ga", 0.4995, 0.0014, 0.5363], ["Ga", 0.67, 0.3371, 0.5368], ["Ga", 0.8353, 0.6662, 0.5386], ["Ga", 0.8361, 0.1693, 0.5381], ["N", 0.1688, 0.6695, 0.5255], ["N", 0.333, 0.0001, 0.5256], ["N", 0.1639, 0.1615, 0.5248], ["N", 0.337, 0.501, 0.5268], ["N", 0.5006, 0.8346, 0.5252], ["N", 0.4996, 0.3346, 0.5261], ["N", 0.6676, 0.6654, 0.5264], ["N", 0.8332, 0.0018, 0.5256], ["N", 0.6684, 0.1677, 0.5257], ["N", 0.8344, 0.5013, 0.5247], ["N", 0.9984, 0.8305, 0.5249], ["N", 0.0041, 0.3346, 0.5257], ["Ga", 0.1672, 0.6677, 0.4881], ["Ga", 0.3327, 0.9999, 0.4882], ["Ga", 0.1662, 0.1655, 0.4879], ["Ga", 0.3346, 0.5003, 0.4887], ["Ga", 0.5, 0.8336, 0.4879], ["Ga", 0.4997, 0.3339, 0.4886], ["Ga", 0.6668, 0.6657, 0.4886], ["Ga", 0.8337, 0.0006, 0.4881], ["Ga", 0.6672, 0.167, 0.4881], ["Ga", 0.8334, 0.5008, 0.4878], ["Ga", 0.9996, 0.8326, 0.4881], ["Ga", 0.0007, 0.3335, 0.4882], ["N", 0.0, 0.5, 0.4759], ["N", 0.1667, 0.8333, 0.4759], ["N", 0.0, 0.0, 0.4759], ["N", 0.1667, 0.3333, 0.4759], ["N", 0.3333, 0.6667, 0.4759], ["N", 0.3333, 0.1667, 0.4759], ["N", 0.5, 0.5, 0.4759], ["N", 0.6667, 0.8333, 0.4759], ["N", 0.5, 0.0, 0.4759], ["N", 0.6667, 0.3333, 0.4759], ["N", 0.8333, 0.6667, 0.4759], ["N", 0.8333, 0.1667, 0.4759], ["Ga", 0.0, 0.5, 0.4383], ["Ga", 0.1667, 0.8333, 0.4383], ["Ga", 0.0, 0.0, 0.4383], ["Ga", 0.1667, 0.3333, 0.4383], ["Ga", 0.3333, 0.6667, 0.4383], ["Ga", 0.3333, 0.1667, 0.4383], ["Ga", 0.5, 0.5, 0.4383], ["Ga", 0.6667, 0.8333, 0.4383], ["Ga", 0.5, 0.0, 0.4383], ["Ga", 0.6667, 0.3333, 0.4383], ["Ga", 0.8333, 0.6667, 0.4383], ["Ga", 0.8333, 0.1667, 0.4383], ["N", 0.1667, 0.6667, 0.4261], ["N", 0.3333, 1.0, 0.4261], ["N", 0.1667, 0.1667, 0.4261], ["N", 0.3333, 0.5, 0.4261], ["N", 0.5, 0.8333, 0.4261], ["N", 0.5, 0.3333, 0.4261], ["N", 0.6667, 0.6667, 0.4261], ["N", 0.8333, 1.0, 0.4261], ["N", 0.6667, 0.1667, 0.4261], ["N", 0.8333, 0.5, 0.4261], ["N", 0.0, 0.8333, 0.4261], ["N", 1.0, 0.3333, 0.4261], ["Ga", 0.1667, 0.6667, 0.3885], ["Ga", 0.3333, 1.0, 0.3885], ["Ga", 0.1667, 0.1667, 0.3885], ["Ga", 0.3333, 0.5, 0.3885], ["Ga", 0.5, 0.8333, 0.3885], ["Ga", 0.5, 0.3333, 0.3885], ["Ga", 0.6667, 0.6667, 0.3885], ["Ga", 0.8333, 1.0, 0.3885], ["Ga", 0.6667, 0.1667, 0.3885], ["Ga", 0.8333, 0.5, 0.3885], ["Ga", 0.0, 0.8333, 0.3885], ["Ga", 1.0, 0.3333, 0.3885], ["N", 0.0, 0.5, 0.3763], ["N", 0.1667, 0.8333, 0.3763], ["N", 0.0, 0.0, 0.3763], ["N", 0.1667, 0.3333, 0.3763], ["N", 0.3333, 0.6667, 0.3763], ["N", 0.3333, 0.1667, 0.3763], ["N", 0.5, 0.5, 0.3763], ["N", 0.6667, 0.8333, 0.3763], ["N", 0.5, 0.0, 0.3763], ["N", 0.6667, 0.3333, 0.3763], ["N", 0.8333, 0.6667, 0.3763], ["N", 0.8333, 0.1667, 0.3763], ["Ga", 0.0, 0.5, 0.3387], ["Ga", 0.1667, 0.8333, 0.3387], ["Ga", 0.0, 0.0, 0.3387], ["Ga", 0.1667, 0.3333, 0.3387], ["Ga", 0.3333, 0.6667, 0.3387], ["Ga", 0.3333, 0.1667, 0.3387], ["Ga", 0.5, 0.5, 0.3387], ["Ga", 0.6667, 0.8333, 0.3387], ["Ga", 0.5, 0.0, 0.3387], ["Ga", 0.6667, 0.3333, 0.3387], ["Ga", 0.8333, 0.6667, 0.3387], ["Ga", 0.8333, 0.1667, 0.3387], ["N", 0.1667, 0.6667, 0.3265], ["N", 0.3333, 1.0, 0.3265], ["N", 0.1667, 0.1667, 0.3265], ["N", 0.3333, 0.5, 0.3265], ["N", 0.5, 0.8333, 0.3265], ["N", 0.5, 0.3333, 0.3265], ["N", 0.6667, 0.6667, 0.3265], ["N", 0.8333, 1.0, 0.3265], ["N", 0.6667, 0.1667, 0.3265], ["N", 0.8333, 0.5, 0.3265], ["N", 0.0, 0.8333, 0.3265], ["N", 1.0, 0.3333, 0.3265], ["H", 0.3333, 1.0, 0.3069], ["H", 0.1667, 0.1667, 0.3069], ["H", 0.3333, 0.5, 0.3069], ["H", 0.5, 0.8333, 0.3069], ["H", 0.6667, 0.6667, 0.3069], ["H", 0.6667, 0.1667, 0.3069], ["H", 0.8333, 0.5, 0.3069], ["H", 0.0, 0.8333, 0.3069], ["H", 1.0, 0.3333, 0.3069], ["Ga", 0.9989, 0.5, 0.9995], ["Ga", 0.1659, 0.8324, 0.0003], ["Ga", 0.002, 0.0034, 0.9995], ["Ga", 0.1677, 0.3356, 0.0021], ["Ga", 0.3351, 0.6659, 0.9997], ["Ga", 0.3368, 0.1661, 0.0007], ["Ga", 0.4978, 0.4982, 0.9997], ["Ga", 0.6641, 0.8345, 0.9997], ["Ga", 0.4996, 0.9983, 0.001], ["Ga", 0.6641, 0.3335, 0.0003], ["Ga", 0.8283, 0.6648, 0.9993], ["Ga", 0.8353, 0.1671, 0.0008], ["N", 0.1663, 0.6657, 0.0116], ["N", 0.3324, 0.9969, 0.0133], ["N", 0.1692, 0.1673, 0.0124], ["N", 0.3342, 0.5002, 0.0131], ["N", 0.4986, 0.8328, 0.013], ["N", 0.4995, 0.3337, 0.0131], ["N", 0.6641, 0.6676, 0.0119], ["N", 0.8342, 0.9993, 0.0122], ["N", 0.6676, 0.1674, 0.0117], ["N", 0.8329, 0.5008, 0.012], ["N", 0.9975, 0.8331, 0.0108], ["N", 0.9999, 0.3357, 0.0129], ["Ga", 0.167, 0.6664, 0.0493], ["Ga", 0.3333, 0.9995, 0.0501], ["Ga", 0.1673, 0.1666, 0.0498], ["Ga", 0.3342, 0.5005, 0.05], ["Ga", 0.4997, 0.8329, 0.0499], ["Ga", 0.4998, 0.3337, 0.0499], ["Ga", 0.666, 0.6668, 0.0493], ["Ga", 0.8334, 0.9995, 0.0496], ["Ga", 0.6667, 0.1669, 0.0496], ["Ga", 0.8334, 0.5003, 0.0494], ["Ga", 0.9994, 0.8332, 0.0492], ["Ga", 1.0, 0.3342, 0.05], ["N", 0.0, 0.5, 0.0621], ["N", 0.1667, 0.8333, 0.0621], ["N", 0.0, 0.0, 0.0621], ["N", 0.1667, 0.3333, 0.0621], ["N", 0.3333, 0.6667, 0.0621], ["N", 0.3333, 0.1667, 0.0621], ["N", 0.5, 0.5, 0.0621], ["N", 0.6667, 0.8333, 0.0621], ["N", 0.5, 0.0, 0.0621], ["N", 0.6667, 0.3333, 0.0621], ["N", 0.8333, 0.6667, 0.0621], ["N", 0.8333, 0.1667, 0.0621], ["Ga", 0.0, 0.5, 0.0996], ["Ga", 0.1667, 0.8333, 0.0996], ["Ga", 0.0, 0.0, 0.0996], ["Ga", 0.1667, 0.3333, 0.0996], ["Ga", 0.3333, 0.6667, 0.0996], ["Ga", 0.3333, 0.1667, 0.0996], ["Ga", 0.5, 0.5, 0.0996], ["Ga", 0.6667, 0.8333, 0.0996], ["Ga", 0.5, 0.0, 0.0996], ["Ga", 0.6667, 0.3333, 0.0996], ["Ga", 0.8333, 0.6667, 0.0996], ["Ga", 0.8333, 0.1667, 0.0996], ["N", 0.1667, 0.6667, 0.1119], ["N", 0.3333, 1.0, 0.1119], ["N", 0.1667, 0.1667, 0.1119], ["N", 0.3333, 0.5, 0.1119], ["N", 0.5, 0.8333, 0.1119], ["N", 0.5, 0.3333, 0.1119], ["N", 0.6667, 0.6667, 0.1119], ["N", 0.8333, 1.0, 0.1119], ["N", 0.6667, 0.1667, 0.1119], ["N", 0.8333, 0.5, 0.1119], ["N", 0.0, 0.8333, 0.1119], ["N", 1.0, 0.3333, 0.1119], ["Ga", 0.1667, 0.6667, 0.1494], ["Ga", 0.3333, 1.0, 0.1494], ["Ga", 0.1667, 0.1667, 0.1494], ["Ga", 0.3333, 0.5, 0.1494], ["Ga", 0.5, 0.8333, 0.1494], ["Ga", 0.5, 0.3333, 0.1494], ["Ga", 0.6667, 0.6667, 0.1494], ["Ga", 0.8333, 1.0, 0.1494], ["Ga", 0.6667, 0.1667, 0.1494], ["Ga", 0.8333, 0.5, 0.1494], ["Ga", 0.0, 0.8333, 0.1494], ["Ga", 1.0, 0.3333, 0.1494], ["N", 0.0, 0.5, 0.1616], ["N", 0.1667, 0.8333, 0.1616], ["N", 0.0, 0.0, 0.1616], ["N", 0.1667, 0.3333, 0.1616], ["N", 0.3333, 0.6667, 0.1616], ["N", 0.3333, 0.1667, 0.1616], ["N", 0.5, 0.5, 0.1616], ["N", 0.6667, 0.8333, 0.1616], ["N", 0.5, 0.0, 0.1616], ["N", 0.6667, 0.3333, 0.1616], ["N", 0.8333, 0.6667, 0.1616], ["N", 0.8333, 0.1667, 0.1616], ["Ga", 0.0, 0.5, 0.1992], ["Ga", 0.1667, 0.8333, 0.1992], ["Ga", 0.0, 0.0, 0.1992], ["Ga", 0.1667, 0.3333, 0.1992], ["Ga", 0.3333, 0.6667, 0.1992], ["Ga", 0.3333, 0.1667, 0.1992], ["Ga", 0.5, 0.5, 0.1992], ["Ga", 0.6667, 0.8333, 0.1992], ["Ga", 0.5, 0.0, 0.1992], ["Ga", 0.6667, 0.3333, 0.1992], ["Ga", 0.8333, 0.6667, 0.1992], ["Ga", 0.8333, 0.1667, 0.1992], ["N", 0.1667, 0.6667, 0.2114], ["N", 0.3333, 1.0, 0.2114], ["N", 0.1667, 0.1667, 0.2114], ["N", 0.3333, 0.5, 0.2114], ["N", 0.5, 0.8333, 0.2114], ["N", 0.5, 0.3333, 0.2114], ["N", 0.6667, 0.6667, 0.2114], ["N", 0.8333, 1.0, 0.2114], ["N", 0.6667, 0.1667, 0.2114], ["N", 0.8333, 0.5, 0.2114], ["N", 0.0, 0.8333, 0.2114], ["N", 1.0, 0.3333, 0.2114], ["H", 0.3333, 1.0, 0.231], ["H", 0.1667, 0.1667, 0.231], ["H", 0.3333, 0.5, 0.231], ["H", 0.5, 0.8333, 0.231], ["H", 0.6667, 0.6667, 0.231], ["H", 0.6667, 0.1667, 0.231], ["H", 0.8333, 0.5, 0.231], ["H", 0.0, 0.8333, 0.231], ["H", 1.0, 0.3333, 0.231], ["Nb", 0.5735, 0.3826, 0.7957], ["O", 0.0478, 0.2114, 0.6123], ["O", 0.4894, 0.9726, 0.8471], ["O", 0.3396, 0.1677, 0.573], ["Nb", 0.3236, 0.9819, 0.9471], ["O", 0.4481, 0.4352, 0.8193], ["O", 0.8647, 0.8344, 0.6201], ["Nb", 0.6738, 0.4898, 0.9444], ["Nb", 0.5038, 0.8382, 0.588], ["O", 0.7045, 0.1327, 0.8194], ["O", 0.1671, 0.3445, 0.9664], ["O", 0.6783, 0.3415, 0.5723], ["O", 0.8985, 0.3853, 0.6144], ["O", 0.8548, 0.437, 0.6735], ["O", 0.0125, 0.5022, 0.8457], ["O", 0.2037, 0.1458, 0.8691], ["Zr", 0.5288, 0.1896, 0.5922], ["O", 0.5756, 0.2456, 0.663], ["O", 0.4635, 0.2175, 0.8635], ["O", 0.8159, 0.0229, 0.8588], ["O", 0.0415, 0.6391, 0.9044], ["O", 0.8505, 0.188, 0.5731], ["O", 0.3325, 0.4127, 0.616], ["O", 0.5116, 0.7989, 0.6214], ["O", 0.649, 0.1718, 0.6176], ["O", 0.4838, 0.6897, 0.9231], ["Nb", 0.3422, 0.2602, 0.842], ["O", 0.2819, 0.0635, 0.9179], ["Nb", 0.8929, 0.5428, 0.8307], ["O", 0.6991, 0.5841, 0.8079], ["O", 0.7553, 0.002, 0.6139], ["O", 0.4856, 0.3822, 0.769], ["O", 0.2129, 0.276, 0.9227], ["Nb", 0.8771, 0.1996, 0.6081], ["Nb", 0.7129, 0.8369, 0.6326], ["O", 0.5352, 0.7922, 0.8787], ["Nb", 0.8803, 0.1086, 0.6749], ["O", 0.2354, 0.8262, 0.8644], ["Nb", 0.5253, 0.4759, 0.6113], ["O", 0.5429, 0.493, 0.9156], ["O", 0.6455, 0.3447, 0.9654], ["Nb", 0.599, 0.6609, 0.8967], ["O", 0.4989, 0.0032, 0.5736], ["Nb", 0.9481, 0.4124, 0.702], ["O", 0.468, 0.2144, 0.8164], ["O", 0.9689, 0.083, 0.9131], ["O", 0.4895, 0.9838, 0.9654], ["Nb", 0.5421, 0.8739, 0.9393], ["O", 0.169, 0.5084, 0.9257], ["O", 0.7086, 0.2015, 0.8736], ["Nb", 0.8985, 0.4268, 0.7712], ["Nb", 0.2327, 0.23, 0.5996], ["Nb", 0.0987, 0.2486, 0.7966], ["O", 0.1553, 0.4063, 0.8193], ["Nb", 0.5769, 0.6318, 0.8271], ["O", 0.3854, 0.8838, 0.9241], ["Nb", 0.0643, 0.7641, 0.8793], ["O", 0.9256, 0.0732, 0.804], ["O", 0.9959, 0.5183, 0.5709], ["O", 0.0255, 0.0485, 0.9643], ["O", 0.7898, 0.6416, 0.9644], ["O", 0.9253, 0.6943, 0.8522], ["Nb", 0.5882, 0.1722, 0.847], ["O", 0.9617, 0.3123, 0.7803], ["Nb", 0.7711, 0.0129, 0.8249], ["Nb", 0.3946, 0.7775, 0.8589], ["O", 0.1968, 0.3031, 0.5709], ["Nb", 0.1584, 0.1102, 0.9027], ["O", 0.6463, 0.8299, 0.572], ["O", 0.3491, 0.6938, 0.5728], ["O", 0.7977, 0.4746, 0.9231], ["O", 0.1999, 0.1767, 0.8185], ["O", 0.8391, 0.2063, 0.65], ["O", 0.4858, 0.4826, 0.9644], ["O", 0.0215, 0.2881, 0.8727], ["O", 0.7533, 0.9104, 0.6658], ["O", 0.1815, 0.2709, 0.7681], ["O", 0.669, 0.8219, 0.8151], ["O", 0.3539, 0.6528, 0.9653], ["O", 0.6504, 0.8592, 0.9654], ["O", 0.9616, 0.5731, 0.7957], ["O", 0.9301, 0.4743, 0.7362], ["O", 0.5298, 0.5084, 0.5765], ["O", 0.1486, 0.8506, 0.5728], ["Zr", 0.8321, 0.1371, 0.8924], ["O", 0.6009, 0.6316, 0.6326], ["Nb", 0.7274, 0.3224, 0.646], ["O", 0.6791, 0.001, 0.9176], ["O", 0.0451, 0.1413, 0.669], ["Nb", 0.9923, 0.4838, 0.9291], ["O", 0.2474, 0.6022, 0.8738], ["O", 0.7113, 0.3434, 0.7777], ["O", 0.9757, 0.9634, 0.5718], ["O", 0.1211, 0.4957, 0.6947], ["O", 0.6255, 0.6222, 0.8597], ["Nb", 0.0165, 0.1878, 0.9468], ["Nb", 0.0283, 0.8708, 0.5956], ["O", 0.9881, 0.5022, 0.964], ["O", 0.1751, 0.843, 0.9644], ["O", 0.3158, 0.4013, 0.8599], ["Nb", 0.8854, 0.5348, 0.5954], ["O", 0.4324, 0.2669, 0.6149], ["O", 0.4157, 0.6748, 0.8324], ["O", 0.3554, 0.1364, 0.9669], ["O", 0.1566, 0.036, 0.6123], ["O", 0.0013, 0.6912, 0.6136], ["O", 0.9131, 0.2897, 0.9207], ["O", 0.882, 0.2149, 0.7042], ["O", 0.0479, 0.9025, 0.8945], ["Nb", 0.1619, 0.4336, 0.8556], ["O", 0.6981, 0.4484, 0.6202], ["Zr", 0.3387, 0.5005, 0.9424], ["O", 0.8728, 0.1779, 0.9662], ["O", 0.7652, 0.7632, 0.9076], ["O", 0.7237, 0.3812, 0.834], ["O", 0.845, 0.6581, 0.574]]}, "definitions": "The barrier for holes is the channel's valence edge less the insulator's, and that for electrons is the insulator's conduction edge less the channel's. By our own rule, the glass's valence edge passes over one filled level for every 20 anions, which in oxides usually puts it 0.2 to 0.7 eV under the highest, and with nitrogen can put it further. Its conduction edge passes over up to as many empty levels that are spread over fewer than ten atoms.", "run_times": ["r²SCAN and HSE06 on the channel's crystal (4 atoms): 11 s on 16 vCPUs (Intel Xeon).", "melt, quench and vibrations of the glass with PET-MAD, 6 runs (100 atoms): 1,898 to 2,114 s each on 4 vCPUs (AMD EPYC).", "r²SCAN relaxation of the glass in the DFT code, 6 runs (100 atoms): 199 to 458 s each on 16 vCPUs (AMD EPYC).", "levels of the glass in the DFT code, once with HSE06 and twice with dielectric-dependent PBE0, 6 runs (100 atoms): 321 to 491 s each on 16 vCPUs (AMD EPYC, Intel Xeon).", "melt and quench of the insulator on the channel with PET-MAD, 10 runs (284 atoms): 733 to 1,708 s each on 16 vCPUs (AMD EPYC, Intel Xeon).", "r²SCAN relaxation of the stack in the DFT code, 10 runs (374 atoms): 460 to 1,990 s each on 16 vCPUs (Intel Xeon)."]}